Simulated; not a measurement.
{"formula": "K3Mo10O30", "space_group": "C2/m", "property": "relaxed structure and ground state", "method": {"name": "HSEsol", "program": "dft", "in_general": "The crystal is relaxed with density functional theory in a plane-wave PAW code, using HSEsol, a hybrid of PBEsol with a quarter of exact exchange at short range, with spin. DFT starts from a learned potential's guess (PET-MAD or PET-OMat) where that lies near the starting structure, and from the starting structure too where the guess goes far. A few collinear magnetic orders are tried wherever a moment survives, and the relaxation keeps the starting symmetry unless such an order lowers it. All this is at 0 K, for perfectly ordered crystals, without zero-point energy, spin–orbit coupling, a Hubbard U or long-range dispersion forces. Here r²SCAN relaxes each crystal first and searches its magnetic orders. HSEsol then relaxes it again on a coarser k-mesh, and its energy is corrected to the usual mesh by the change that r²SCAN shows between the two. In HSE06, where we tested it, that leaves an error of about 2 meV per atom in an insulator, and up to 20 in a metal. Where both functionals give a crystal no moments and a gap of over 0.15 eV, and r²SCAN shows that the coarser mesh displaces its structure, that is corrected in the same way.", "caveats": ["HSEsol keeps HSE06's screening length, which HSE06's authors chose partly by its agreement with 13 solids' measured band gaps."]}, "caution": "Some of these results are doubtful; see the notes after them.", "values": {"volume_Å3_per_atom": 13.99, "density_g_per_cm3": 4.3, "formation_energy_eV_per_atom": -2.011, "band_gap_eV": 0.0, "magnetic_order": "ferromagnetic", "net_spin_moment_μB_per_formula_unit": 1.0, "largest_atomic_spin_moment_μB": 0.14}, "structure": {"cell": {"a": 18.466, "b": 7.473, "c": 9.976, "beta": 119.11}, "sites": [["K", "2a", 0, 0, 0], ["K", "4i", 0.315, 0, 0.7726], ["Mo", "4i", 0.2764, 0, 0.3255], ["Mo", "8j", 0.0779, 0.2444, 0.4581], ["Mo", "8j", 0.1392, 0.2499, 0.846], ["O", "4e", 0.25, 0.25, 0], ["O", "4i", 0.0786, 0, 0.4891], ["O", "4i", 0.1421, 0, 0.8287], ["O", "4i", 0.1837, 0, 0.1647], ["O", "4i", 0.2539, 0, 0.4706], ["O", "4i", 0.3442, 0, 0.1889], ["O", "4i", 0.4121, 0, 0.5048], ["O", "8j", 0.0382, 0.2543, 0.6461], ["O", "8j", 0.091, 0.2785, 0.9486], ["O", "8j", 0.0989, 0.2453, 0.3132], ["O", "8j", 0.1837, 0.2575, 0.661]], "relaxed_in": "HSEsol", "starting_structure": "a measured one from the Crystallography Open Database", "before_relaxation": {"space_group": "C2/m", "cell": {"a": 18.255, "b": 7.564, "c": 9.894, "beta": 117.6}, "sites": [["K", "2a", 0, 0, 0], ["K", "4i", 0.3118, 0, 0.7803], ["Mo", "4i", 0.2741, 0, 0.3264], ["Mo", "8j", 0.0795, 0.2446, 0.4572], ["Mo", "8j", 0.1385, 0.2501, 0.8463], ["O", "4e", 0.25, 0.25, 0], ["O", "4i", 0.0801, 0, 0.4891], ["O", "4i", 0.1412, 0, 0.8305], ["O", "4i", 0.1809, 0, 0.1633], ["O", "4i", 0.2502, 0, 0.474], ["O", "4i", 0.3437, 0, 0.187], ["O", "4i", 0.4109, 0, 0.5067], ["O", "8j", 0.0379, 0.254, 0.6459], ["O", "8j", 0.0884, 0.2821, 0.9508], ["O", "8j", 0.1014, 0.2444, 0.3085], ["O", "8j", 0.1853, 0.2578, 0.661]]}}, "measured": ["Measured at an unlisted temperature: a = 18.255 Å, b = 7.564 Å, c = 9.894 Å and β = 117.60° (Zeitschrift für Kristallographie 149, 127, 1979; COD 8103530). The relaxed volume is 0.7% smaller. In the measured cell, the relaxed fractional coordinates put every atom within 0.12 Å of its measured place."], "notes_on_the_results": {"notes": ["Relaxed K₃Mo₁₀O₃₀: space group C2/m, 43 atoms in the primitive cell, 13.99 Å³ per atom, 4.30 g/cm³", "Neighbours: K1 has 10 O (4 at 2.87, 2 at 2.96 and 4 at 3.30 Å) [2 more O at 3.77 Å]. K2 has 7 O (1 at 2.65, 4 at 2.86 and 2 at 2.97 Å) [3 more O at 3.50 to 3.57 Å]. Mo1 has 6 O (2 at 1.68 to 1.69, 2 at 1.94 and 2 at 2.26 Å, the nearest two 105° apart) [MoO₆ octahedron, uneven bonds, angles 73 to 105°]. Mo2 has 6 O (5 at 1.67 to 2.02 and 1 at 2.32 Å) [MoO₆ octahedron, uneven bonds, angles 74 to 110°]. Mo3 has 6 O (1 at 1.67, 4 at 1.87 to 1.96 and 1 at 2.36 Å) [MoO₆ octahedron, uneven bonds, angles 72 to 103°]. O1, O2 and O3 have 2 Mo at 1.85 to 1.88 Å (161 to 180° apart). O4 and O5 have 1 Mo at 1.68 to 1.69 Å and 1 K at 2.65 to 2.96 Å. O6, O7 and O8 have 3 Mo (2 at 1.88 to 1.96 and 1 at 2.26 to 2.32 Å, the nearest two 146 to 161° apart). O9 has 1 Mo at 1.67 Å and 2 K at 2.87 and 2.97 Å. O10 has 1 Mo at 1.67 Å and 2 K at 2.86 and 3.30 Å. O11 has 3 Mo (1 at 1.94, 1 at 2.02 and 1 at 2.36 Å, the nearest two 105° apart) and 1 K at 2.86 Å. The shortest Mo–Mo distance is 3.15 Å and K–Mo 3.94 Å.", "Formation energy: −2.011 eV per atom, from bcc K (space group Im-3m), bcc Mo (space group Im-3m) and O₂ molecules.", "Magnetism: ferromagnetic, with a net moment of 1.00 μB per formula unit (μ₀M = 0.019 T). The pairs that O bridges at over 140° are Mo–O–Mo at 3.65 Å (161°) and 3.82 Å (161°). The moments within atomic spheres, whose radii are about 0.4 of each atom's shortest bond and so grow with it, are Mo2 0.14, Mo3 −0.03, O1 0.04, O2 −0.05 μB. r²SCAN gives smaller moments or none. These came from a start with parallel high spins in HSEsol, which ended 2 meV per atom below its run from r²SCAN's state, before any atom moved. Opposed spins of that size weren't tried, so they may lie lower. HSEsol didn't give both parallel and opposed spins in states that can be compared, so no energy between orders is given.", "r²SCAN had relaxed the crystal to 14.21 Å³ per atom.", "The first relaxation, in r²SCAN, ended with no gap, so HSEsol was also started from the starting structure. That start ended within 4 meV per atom of the first, which is too near to rank them on these k-meshes. The first one's result is given.", "Band gap (HSEsol): none, or under 0.05 eV. The band edges aren't followed once the gap has closed, so how far the bands overlap or have crossed is unknown."]}, "run_times": {"this_calculation": ["The learned potential PET-MAD, first guess at the structure, which DFT may not use (43 atoms): 21 s on 4 vCPUs (AMD EPYC).", "r²SCAN single point, 32 runs (43 atoms): from 12 s (36 k-points, light settings) to 2.5 min (147 k-points, spin-polarised) on 16 vCPUs, summing to 26 min.", "r²SCAN single point, 2 runs (43 atoms, 12 k-points): 11 s each on 4 vCPUs (AMD EPYC).", "r²SCAN relaxation (43 atoms, 72 k-points, 6 steps): 63 s on 16 vCPUs (Intel Xeon).", "r²SCAN+U single point, 30 runs (43 atoms): from 12 s (10 k-points, spin-polarised, light settings) to 3.2 min (147 k-points, spin-polarised) on 16 vCPUs, summing to 25 min.", "r²SCAN+U search for the lowest filling of the orbitals, 4 runs (43 atoms, 6 k-points, spin-polarised, light settings): 22 s to 7.7 min each on 4 vCPUs (AMD EPYC), summing to 13 min.", "HSEsol single point, 4 runs (43 atoms, 12 k-points): 4.4 to 11 min each on 16 vCPUs, summing to 27 min.", "HSEsol single point, 6 runs (43 atoms): from 3.5 min (36 k-points) to 11 min (12 k-points, spin-polarised) on 32 vCPUs, summing to 42 min.", "PBEsol+U single point, 2 runs (43 atoms, 6 k-points, spin-polarised): 16 to 19 s each on 4 vCPUs (AMD EPYC).", "HSEsol relaxation, 2 runs (43 atoms, 12 k-points, spin-polarised, 7 steps): 28 to 47 min each on 32 vCPUs (Intel Xeon).", "HSEsol relaxation, 2 runs (43 atoms, 12 k-points, 7 steps): 23 to 27 min each on 16 vCPUs.", "r²SCAN+U single point, 2 runs (43 atoms, 36 k-points, spin-polarised, light settings): 89 s to 9.7 min each on 16 vCPUs.", "r²SCAN single point with band energies (43 atoms, 100 k-points, bands at 112 k-points): 72 s on 16 vCPUs (Intel Xeon).", "Together these used 101 vCPU-hours."]}}